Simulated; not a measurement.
{"formula": "SrHfO3", "space_group": "P4mm", "property": "electric field gradients and quadrupole couplings", "method": {"name": "r²SCAN", "program": "dft", "known_error": "In our tests on 74 crystals, 83 quadrupole couplings of various elements lay typically 10% from the measured ones, and within 25% four times in five, though small ones can be far off."}, "notes": ["The gradients are for atoms at rest. Vzz is the tensor's principal value of largest size. A coupling is the size of eQVzz/h, for the isotope's tabulated quadrupole moment Q (Stone, IAEA, INDC(NDS)-0833, 2021). A site's number counts its element's sites in the structure's order.", "Spin–orbit coupling is left out, which can move the gradients at and beside Hf. In our tests it moved some heavy elements' by next to nothing, and Bi's in Bi₂Se₃ by over half.", "The remaining notes are on the crystal's structure and ground state.", "The gap in r²SCAN is typically 20 to 30% too narrow, by our tests."], "caution": "The crystal's structure or ground state is in some doubt; see the notes after the results.", "values": {"sites": {"Sr": {"Vzz_1e21_V_per_m2": 0.096, "asymmetry": 0.0, "isotope": "87Sr", "quadrupole_coupling_size_MHz": 0.707, "highest_NQR_line_MHz": 0.118}, "Hf": {"Vzz_1e21_V_per_m2": 0.082, "asymmetry": 0.0, "isotope": "177Hf", "quadrupole_coupling_size_MHz": 6.67, "highest_NQR_line_MHz": 1.43}, "O1": {"Vzz_1e21_V_per_m2": -1.49, "asymmetry": 0.0, "Vzz_axis": "along c (towards a neighbouring Hf)", "isotope": "17O", "quadrupole_coupling_size_MHz": 0.923, "highest_NQR_line_MHz": 0.277}, "O2": {"Vzz_1e21_V_per_m2": -1.47, "asymmetry": 0.02, "Vzz_axis": "at right angles to c (towards a neighbouring Hf)", "isotope": "17O", "quadrupole_coupling_size_MHz": 0.912, "highest_NQR_line_MHz": 0.273}}}, "structure": {"cell": {"a": 4.118, "c": 4.12}, "sites": [["Sr", "1a", 0, 0, 0], ["Hf", "1b", 0.5, 0.5, 0.4885], ["O", "1b", 0.5, 0.5, 0.9847], ["O", "2c", 0.5, 0, 0.4786]], "relaxed_in": "r²SCAN", "starting_structure": "a calculated one from the Materials Project"}, "ground_state": {"method": "r²SCAN", "program": "dft", "energy_above_hull_meV_per_atom": 39, "magnetic_order": "none"}, "notes_on_the_results": {"notes": ["By Löwdin's projections, O1's p orbital along the axis of Vzz holds 1.67 electrons, and the two across it 1.67 each on average; O2's p orbital along the axis of Vzz holds 1.67 electrons, and the two across it 1.67 each on average. These counts move charge from anions to cations, so they compare only between sites with like neighbours, and to about 0.03 electron. In our tests an imbalance of under 0.2 electron followed the gradient poorly.", "The remaining notes are on the crystal's structure and ground state.", "The crystal lies 39 meV per atom above another structure of this formula, one from the Materials Project in space group Pnma."]}, "run_times": {"this_property": ["r²SCAN single point with electric field gradients (5 atoms, 588 k-points): 9 s on 4 vCPUs (AMD EPYC).", "r²SCAN single point (5 atoms, 588 k-points): 9 s on 4 vCPUs (AMD EPYC).", "Together these used 72 vCPU-seconds."]}}